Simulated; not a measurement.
{"formula": "Ba2Ir3O8", "space_group": "C2/m", "property": "phonon spectrum", "method": {"name": "harmonic phonons by finite displacements in r²SCAN", "program": "The DFT code for the forces and phonopy 4.13 for the interpolation, with our own scripts for the force constants and sums", "known_error": "In our tests of r²SCAN on magnetic insulators, mostly with a U, the highest optical frequency at Γ, without any longitudinal shift, was typically 1% from the measured one and at worst 35% (17 crystals), and the entropy, which lacks the spins' part, up to 22% too low (4)."}, "notes": ["The force constants are from frozen waves at 8 distinct wavevectors, on a superlattice that is at least 10 Å across.", "The k-mesh stands for a supercell 39 Å across, and not the 48 or more that we aim at in a metal, to keep within our limits on one calculation's memory and time.", "Its magnetic state has less symmetry than its space group, as has any distortion that comes with it, which can split modes, and where it makes two kinds of one named point, the softer is listed.", "The sums over the modes are given whether or not the crystal survives to each temperature, and leave out anharmonicity, thermal expansion and the spins' part.", "An instability between the calculated wavevectors could be missed, as could a weak one to a uniform strain.", "The Debye temperature is that of a Debye spectrum with the same mean frequency, and can lie far from the usual one, which rests on the sound waves.", "The dispersion's lines are in the reciprocal axes of the conventional cell, and run from Γ up to the wave that doubles the primitive cell. A point with * is interpolated, which is least sure for the lowest branches, and can make a real mode imaginary. The moments make some equivalent directions unlike. Each line is only one of those, and its indices don't say which. Without the LO–TO splitting, its longitudinal modes may be too low at ζ = 0, and any interpolated point is less sure.", "Wavevectors q are in the reciprocal axes of the conventional cell.", "The values leave out spin–orbit coupling.", "The remaining notes are on the crystal's structure and ground state.", "The ground state's two gaps alone don't show whether spin–orbit coupling has inverted the bands.", "With spin–orbit coupling a gap in r²SCAN is usually too narrow, unless the bands are inverted, so it needn't be nearer the real one than the gap without.", "r²SCAN can choose the wrong magnetic order, or give one to a crystal that really has none."], "caution": "Some of these results are doubtful; see the notes after them.", "values": {"has_imaginary_modes": false, "highest_frequency_cm-1": 645, "optical_frequencies_at_gamma_cm-1": [91, 97, 103, 104, 110, 116, 137, 145, 168, 175, 231, 239, 244, 274, 296, 305, 351, 356, 416, 423, 451, 467, 470, 494, 504, 512, 517, 526, 537, 541, 555, 562, 564, 586, 589, 645], "frequencies_at_zone_boundary_cm-1": {"q = (1, 0, 0)": [38, 46, 63, 83, 86, 98, 107, 119, 121, 133, 138, 165, 176, 224, 240, 241, 274, 291, 313, 360, 360, 413, 420, 459, 468, 470, 493, 506, 512, 521, 530, 539, 556, 561, 561, 568, 576, 616, 624], "q = (1/2, 1/2, 1/2)": [40, 66, 84, 84, 88, 98, 110, 112, 117, 131, 147, 163, 186, 203, 222, 234, 259, 278, 312, 361, 368, 413, 438, 453, 455, 488, 492, 500, 516, 525, 527, 536, 546, 557, 567, 580, 588, 597, 627], "q = (1/2, 1/2, 0)": [46, 55, 63, 84, 89, 99, 104, 108, 123, 148, 153, 158, 166, 217, 242, 247, 260, 294, 326, 341, 354, 408, 422, 440, 472, 473, 501, 509, 527, 528, 534, 535, 548, 548, 558, 570, 585, 596, 638], "q = (1, 0, 1/2)": [54, 57, 59, 81, 89, 98, 98, 107, 119, 124, 144, 159, 195, 204, 208, 241, 277, 280, 327, 351, 380, 410, 448, 450, 468, 475, 496, 502, 506, 518, 523, 540, 544, 554, 567, 580, 593, 602, 617], "q = (0, 0, 1/2)": [67, 69, 83, 87, 94, 97, 107, 109, 116, 117, 140, 154, 197, 205, 209, 252, 275, 282, 308, 347, 369, 423, 444, 452, 469, 470, 498, 509, 509, 515, 530, 541, 544, 551, 553, 586, 588, 592, 619]}, "dispersion_cm-1": {"(ζ, 0, 0)": {"ζ = 0": [0, 0, 0, 91, 97, 103, 104, 110, 116, 137, 145, 168, 175, 231, 239, 244, 274, 296, 305, 351, 356, 416, 423, 451, 467, 470, 494, 504, 512, 517, 526, 537, 541, 555, 562, 564, 586, 589, 645], "ζ = 1/2*": [18, 31, 60, 81, 94, 99, 106, 108, 123, 132, 145, 167, 176, 227, 240, 242, 274, 294, 309, 355, 359, 414, 421, 454, 467, 470, 496, 505, 513, 519, 529, 537, 545, 558, 562, 565, 580, 600, 639], "ζ = 1": [38, 46, 63, 83, 86, 98, 107, 119, 121, 133, 138, 165, 176, 224, 240, 241, 274, 291, 313, 360, 360, 413, 420, 459, 468, 470, 493, 506, 512, 521, 530, 539, 556, 561, 561, 568, 576, 616, 624]}, "(0, ζ, 0)": {"ζ = 0": [0, 0, 0, 91, 97, 103, 104, 110, 116, 137, 145, 168, 175, 231, 239, 244, 274, 296, 305, 351, 356, 416, 423, 451, 467, 470, 494, 504, 512, 517, 526, 537, 541, 555, 562, 564, 586, 589, 645], "ζ = 1/2*": [43, 52, 68, 83, 88, 99, 102, 112, 126, 146, 152, 159, 166, 217, 241, 247, 260, 293, 322, 341, 357, 408, 422, 440, 474, 478, 495, 508, 524, 531, 534, 542, 545, 549, 559, 569, 584, 599, 640], "ζ = 1": [38, 46, 63, 83, 86, 98, 107, 119, 121, 133, 138, 165, 176, 224, 240, 241, 274, 291, 313, 360, 360, 413, 420, 459, 468, 470, 493, 506, 512, 521, 530, 539, 556, 561, 561, 568, 576, 616, 624]}, "(0, 0, ζ)": {"ζ = 0": [0, 0, 0, 91, 97, 103, 104, 110, 116, 137, 145, 168, 175, 231, 239, 244, 274, 296, 305, 351, 356, 416, 423, 451, 467, 470, 494, 504, 512, 517, 526, 537, 541, 555, 562, 564, 586, 589, 645], "ζ = 1/4*": [36, 38, 72, 88, 97, 105, 108, 111, 121, 130, 134, 139, 197, 222, 223, 246, 274, 291, 312, 344, 366, 418, 432, 460, 463, 469, 500, 505, 508, 519, 525, 527, 543, 557, 559, 578, 587, 591, 633], "ζ = 1/2": [67, 69, 83, 87, 94, 97, 107, 109, 116, 117, 140, 154, 197, 205, 209, 252, 275, 282, 308, 347, 369, 423, 444, 452, 469, 470, 498, 509, 509, 515, 530, 541, 544, 551, 553, 586, 588, 592, 619]}}, "density_of_states": {"bin_width_cm-1": 40, "percent_of_modes": [1, 7, 14, 9, 3, 5, 5, 4, 4, 2, 5, 7, 9, 13, 9, 3, 0]}, "mean_frequency_cm-1": 335, "mean_frequency_by_element_cm-1": {"Ba": 104, "Ir": 185, "O": 449}, "debye_temperature_of_the_mean_frequency_K": 643, "widest_gap_cm-1": 25, "branch_groups": [{"branches": 18, "range_cm-1": [0, 296], "kinetic_energy_percent": {"Ir": 44, "Ba": 33, "O": 22}}, {"branches": 1, "range_cm-1": [305, 327], "kinetic_energy_percent": {"O": 87, "Ir": 12}}, {"branches": 2, "range_cm-1": [339, 380], "kinetic_energy_percent": {"O": 95}}, {"branches": 18, "range_cm-1": [405, 645], "kinetic_energy_percent": {"O": 95}}], "zero_point_energy_meV_per_atom": 62.3, "vibrational_free_energy_meV_per_atom": {"50 K": 62, "100 K": 60, "200 K": 48, "298 K": 29, "600 K": -66, "1000 K": -248}, "vibrational_entropy_J_per_K_mol_atoms": {"50 K": 2.4, "100 K": 6.8, "200 K": 15.1, "298 K": 22.1, "600 K": 37.3, "1000 K": 49.5}, "isochoric_heat_capacity_J_per_K_mol_atoms": {"50 K": 4.3, "100 K": 8.7, "200 K": 15.6, "298 K": 19.4, "600 K": 23.3, "1000 K": 24.3}, "isochoric_specific_heat_at_298_K_J_per_g_K": 0.258, "mean_on_site_force_constant_N_per_m": {"Ba": 103, "Ir": 560, "O": 207}, "rms_displacement_along_one_axis_at_298_K_Å": {"Ba": 0.092, "Ir": 0.072, "O": 0.093}, "rms_displacement_along_one_axis_at_0_K_Å": {"Ba": 0.037, "Ir": 0.027, "O": 0.055}, "rms_displacement_by_axis_at_298_K_Å": {"Ba": {"a": 0.097, "b": 0.092, "c": 0.09}, "Ir": {"a": 0.088, "b": 0.062, "c": 0.061}, "O": {"a": 0.103, "b": 0.086, "c": 0.088}}}, "structure": {"cell": {"a": 11.945, "b": 6.435, "c": 5.459, "beta": 110.43}, "sites": [["Ba", "4i", 0.2837, 0, 0.8267], ["Ir", "2a", 0, 0, 0], ["Ir", "4h", 0, 0.2538, 0.5], ["O", "4i", 0.0864, 0, 0.4049], ["O", "4i", 0.4036, 0, 0.5237], ["O", "8j", 0.0894, 0.2153, 0.8799]], "relaxed_in": "r²SCAN", "starting_structure": "a calculated one from the Alexandria database"}, "ground_state": {"method": "r²SCAN", "program": "dft", "energy_above_hull_meV_per_atom": 42, "magnetic_order": "antiferromagnetic"}, "notes_on_the_results": {"notes": ["With so small a gap the electrons are smeared by 0.15 eV, as a metal's are, which can put some of them across it.", "The band gap in r²SCAN is too small for Born charges, so the LO–TO splitting is left out near Γ, and the top of each band of modes may be too low. So may the highest frequency, and any gap between the bands may be too wide or not be real.", "The zone's boundary is listed only where a wave doubles the cell. The softest mode there has 80% of its kinetic energy on Ir and 15% on O, and moves the atoms mostly along b.", "The forces are those of its calculated antiferromagnetic order at 0 K.", "The remaining notes are on the crystal's structure and ground state.", "In its magnetic order, a distortion strains the crystal by up to 1.8% and shifts atoms by up to 0.08 Å, which is averaged out in the structure that is given.", "In r²SCAN, a gap as narrow as this crystal's is often half the real one, or less."]}, "run_times": {"this_property": ["r²SCAN single point, 190 runs (spin-polarised): from 24 s (26 atoms, 144 k-points) to 3.9 min (52 atoms, 72 k-points) on 16 vCPUs, summing to 6.2 h.", "phonopy, phonon spectrum and thermal properties from given force constants (13 atoms): 2 s on 4 vCPUs (AMD EPYC).", "phonopy, phonon density of states from given force constants (13 atoms): 2 s on 4 vCPUs (AMD EPYC).", "phonopy, phonon dispersion from given force constants (13 atoms): 1 s on 4 vCPUs (AMD EPYC).", "Together these used 100 vCPU-hours."]}}